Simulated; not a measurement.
{"formula": "AgZnPS4", "space_group": "Pna2_1", "property": "point defect", "of": {"defect": "Zn vacancy"}, "method": {"name": "HSE06 supercell at one k-point, with the atoms held where r²SCAN left them after a search in PBEsol, and corrected for its size", "program": "VASP 6.6.1, with our DFT code for the band gap and the permittivities, and pydefect 0.10.1 for the correction", "known_error": "This sort of defect wasn't checked systematically, but donors' levels deeper than 0.1 eV were 0.3 eV from measured ones on average, and anion vacancies' 0.5 eV; it binds localised holes less deeply than our study in r²SCAN, by up to 2 eV in the widest gaps."}, "notes": ["Charges from +4 to −2 were calculated, in a supercell of 56 atoms whose images lie 9.8 Å apart. There, at one mean-value k-point, away from Γ, VASP relaxed 52 defect structures with PBEsol, and then, with r²SCAN, the best at each charge that the defect held. A relaxation stops, often at its first step in the second functional, once it is predicted to gain under 4 meV more in the first or 8 meV in the second, and that gain is counted. One that runs out of steps may have up to 50 meV left. The size correction (after Kumagai and Oba) uses a static permittivity of 8.4 to 8.7 by axis.", "Only the nearest neighbours are listed, so longer bonds may be left out.", "The remaining notes are on the crystal's structure and ground state.", "r²SCAN puts Cu's and Ag's filled d levels too high, so such a compound's gap is typically 0.6 to 1.1 eV too narrow, and can close."], "caution": "Some of these results are doubtful; see the notes after them.", "structure": {"cell": {"a": 12.589, "b": 7.609, "c": 6.117}, "sites": [["Ag", "4a", 0.0731, 0.2195, 0], ["Zn", "4a", 0.1589, 0.4846, 0.4966], ["P", "4a", 0.0952, 0.7314, 0.9945], ["S", "4a", 0.0624, 0.2326, 0.4133], ["S", "4a", 0.113, 0.7482, 0.3295], ["S", "4a", 0.168, 0.9465, 0.8549], ["S", "4a", 0.1696, 0.5099, 0.881]], "relaxed_in": "r²SCAN", "starting_structure": "a measured one from the Crystallography Open Database"}, "values": {"host_band_gap_eV": 3.4, "stable_charges": [0, -2], "further_charges_may_be_stable": true, "transition_levels": [{"charges": "0/-2", "above_valence_band_eV": 1.19, "below_conduction_band_eV": 2.21}]}, "ground_state": {"method": "r²SCAN", "program": "our DFT code", "energy_above_hull_meV_per_atom": 0, "magnetic_order": "none"}, "notes_on_the_results": {"notes": ["VASP then ran HSE06 on three of the defect's structures and on the perfect cell, with the atoms held. Those are the states that were stable in r²SCAN or might become so, and the hybrid hasn't tested any other charge. The valence-band top is the perfect cell's highest level, moved by r²SCAN's step from its k-point to the true top, and the gap of 3.4 eV is HSE06's by our DFT code.", "As the Fermi level rises through the gap, the defect's charge goes from 0 to −2. (0/−2) lies 1.19 eV above the valence-band top and 2.21 eV below the conduction-band bottom. It takes more than one electron at once (negative U), and there the charge −1 lies 0.15 eV higher. No positive state was found to be stable in the gap.", "Counting from the valence-band top, the study from r²SCAN's energies, in the same gap, has (0/−1) at 1.07 eV; (−1/−2) at 1.11 eV. That study's energy at a charge of −1 isn't plain r²SCAN's, whose self-interaction tends to spread a carrier. The trapped hole's energy is taken from its orbital, as calculated in the same structure without that carrier.", "At a charge of −2, its 4 nearest S (at first 2.32 to 2.36 Å away) move about 0.05 Å inwards. At a charge of 0, one S atom nearby moves 1.0 Å towards the site, and then has 1 S at 2.06 Å and 1 P at 2.25 Å, while 2 other S atoms move 0.6 to 1.0 Å towards the site.", "With self-interaction taken out, the study in r²SCAN traps a hole 1.11 eV from the valence-band top, at a charge of −1. Methods can differ by half an eV or more on such a carrier, even on one structure.", "At a charge of 0 or above, the vacancy's holes can bond the anions around it in many ways. So further starting structures brought those anions together, or moved one towards the empty site. The most promising new structures, if any, were also relaxed in r²SCAN, and count where it finds them clearly lower. A still lower one isn't ruled out. At a charge of +2, r²SCAN's own state would be stable. It is left out, since this method can't put a further hole's energy on the same footing as the trapped first one's, so the defect may well turn positive.", "The study in r²SCAN has these doubts, which the hybrid hasn't tested. With the Fermi level at the conduction-band bottom, Ag on Zn's site and a distant vacancy of Ag together cost 1.0 eV less, so there this vacancy may turn into such a pair.", "HSE06 often makes so wide a gap too narrow, by a few tenths of an eV or, in the widest, by over 2 eV, so levels may lie further from one edge or both than is given, and one just inside the true gap may be missed."]}, "run_times": {"this_property": ["Our DFT code, r²SCAN single point (28 atoms, 18 k-points): 26 s on 4 vCPUs (AMD EPYC).", "Our DFT code, HSE06 single point with band energies (28 atoms, 18 k-points, bands at 5 k-points): 3.5 min on 32 vCPUs (AMD EPYC).", "Our DFT code, r²SCAN single point with band energies (28 atoms, 32 k-points, bands at 4 k-points): 37 s on 4 vCPUs (AMD EPYC).", "Our DFT code, r²SCAN DFPT Γ-point phonons, permittivity and Born charges with their ground state (28 atoms, 36 k-points, further k-points of its own for the field's response): 5.1 min on 16 vCPUs (AMD EPYC).", "pydefect, finite-size charge corrections, 57 runs: 2 to 4 s each on 4 vCPUs, summing to 2.4 min.", "Its runs, timed or not, include those on the perfect crystal, and the semilocal search for the defect's structures."]}}